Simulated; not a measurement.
{"formula": "HgCdS2", "space_group": "Pna2_1", "property": "relaxed structure and formation energy", "method": {"name": "r²SCAN+rVV10", "program": "dft", "known_error": "On compounds with a large volume per atom in our tests, it missed measured formation enthalpies by 0.06 eV per atom and volumes by 1.7% on average. Its competing phases and elements may have used any of our builds. Put on one zero, their energies agreed within 0.13 meV per atom in nine of ten, but about one magnetic run in fifty ended in another state."}, "notes": ["A learned potential took the relaxation's first steps, and DFT finished it. No distortion of lower symmetry was looked for, except any that an order of spins or orbitals brings, so the crystal may be unstable against one.", "The values with spin–orbit coupling rest on a further run, with no atom moved. All the others leave it out.", "The hull is built from a list of measured and predicted phases of these elements, in the same method. Most of those were relaxed by a learned potential and then loosely by DFT, which in a few left the potential's cell as it was.", "A label such as S1 counts that element's sites, in the structure's order.", "The formation energy is relative to solid Hg, hcp Cd and orthorhombic S₈.", "Without spin–orbit coupling, a narrow gap in r²SCAN+rVV10 of a compound of Sb, Te, Hg or Tl can be too wide as well as too narrow."], "caution": "Some of these results are doubtful; see the notes after them.", "structure": {"cell": {"a": 7.2, "b": 8.304, "c": 6.777}, "sites": [["Hg", "4a", 0.0834, 0.1245, 0], ["Cd", "4a", 0.0838, 0.6245, 0.0002], ["S", "4a", 0.0821, 0.6237, 0.6261], ["S", "4a", 0.0844, 0.1269, 0.6224]], "relaxed_in": "r²SCAN+rVV10", "before_relaxation": {"source": "a calculated one from the Alexandria database", "space_group": "Pna2_1", "cell": {"a": 7.307, "b": 8.431, "c": 6.881}, "sites": [["Hg", "4a", 0.0846, 0.1245, 0], ["Cd", "4a", 0.084, 0.6249, 0.0001], ["S", "4a", 0.0809, 0.6234, 0.6261], ["S", "4a", 0.0843, 0.1269, 0.622]]}}, "values": {"formation_energy_eV_per_atom": -0.488, "energy_above_hull_meV_per_atom": 25, "cohesive_energy_eV_per_atom": 2.54, "band_gap_eV": 0.7, "gap_is_direct": true, "least_direct_gap_eV": 0.7, "density_g_per_cm3": 6.18, "volume_Å3_per_atom": 25.32, "magnetic_order": "none", "formation_energy_with_spin_orbit_eV_per_atom": -0.493, "band_gap_with_spin_orbit_eV": 0.67, "least_direct_gap_with_spin_orbit_eV": 0.67, "dimensions_of_bonding": 3, "is_polar": true, "nearest_neighbours_Å": {"Cd–S": 2.53, "Hg–S": 2.55}, "neighbours": {"Hg": "4 S (2 at 2.55 and 2 at 2.56 Å) [HgS₄ tetrahedron]", "Cd": "4 S (3 at 2.53 and 1 at 2.54 Å) [CdS₄ tetrahedron]", "S1": "2 Cd at 2.53 and 2.54 Å and 2 Hg at 2.55 and 2.56 Å", "S2": "2 Cd at 2.53 Å and 2 Hg at 2.55 and 2.56 Å"}, "lowest_mixture_of_other_formulas": [{"formula": "CdS", "space_group": "P6_3mc", "share_of_atoms": 0.5, "formation_energy_eV_per_atom": -0.786, "structure_is_from": "the Materials Project"}, {"formula": "HgS", "space_group": "P3_221", "share_of_atoms": 0.5, "formation_energy_eV_per_atom": -0.242, "structure_is_from": "the Materials Project"}], "energy_above_that_mixture_meV_per_atom": 25}, "notes_on_the_results": {"notes": ["With a gap as narrow as this crystal's, r²SCAN+rVV10 can put the wrong valley lowest, as it does in Ge.", "Through its 4 S, Hg shares corners with 4 Hg (Hg–S–Hg 109°) and 8 Cd. Through its 4 S, Cd shares corners with 8 Hg and 4 Cd (Cd–S–Cd 110 to 111°).", "Another structure of this formula, one built by analogy in space group P-4m2, is level with the crystal, and has nearly the same volume.", "No moments survive from a start with parallel spins.", "The band gap is direct, at Γ."]}, "run_times": {"relaxation_and_ground_state": ["The learned potential PET-MAD, first guess at the structure, which DFT may not use (16 atoms): 9 s on 4 vCPUs (Intel Xeon).", "r²SCAN+rVV10 single point, 2 runs (16 atoms): 17 s (36 k-points) and 27 s (24 k-points, spin-polarised) on 4 vCPUs (AMD EPYC).", "r²SCAN+rVV10 single point, 2 runs (16 atoms): 10 s (96 k-points) and 14 s (128 k-points) on 16 vCPUs (AMD EPYC).", "r²SCAN+rVV10 relaxation (16 atoms, 48 k-points, 5 steps): 14 s on 16 vCPUs (AMD EPYC).", "r²SCAN+rVV10 single point with band energies (16 atoms, 72 k-points, bands at 93 k-points): 29 s on 16 vCPUs (AMD EPYC).", "r²SCAN+rVV10 single point with band energies (16 atoms, 72 k-points, bands at 4 k-points): 26 s on 4 vCPUs (AMD EPYC).", "r²SCAN+rVV10+SOC single point with band energies (16 atoms, 36 k-points, bands at 11 k-points): 37 s on 16 vCPUs (AMD EPYC).", "Together these used 33 vCPU-minutes."]}}